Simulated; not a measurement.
{"formula": "YRuRhGe2", "space_group": "I-4m2", "property": "Bader charges", "method": {"name": "r²SCAN, with Bader's analysis of the density", "program": "our DFT code", "known_error": "In our tests on over 100 crystals, our DFT code's and VASP's mean charges of an element differed by 0.01 e in the median, and by about 0.3 e at most, in perchlorates, where our DFT code's match a calculation with all the electrons."}, "notes": ["A Bader charge is not an oxidation state: in a salt it's usually smaller, and in an alloy it also counts how the atoms share the space.", "Our own script averages the atoms' charges, and gives any maximum of the density on a bond between two like atoms of a non-metal or metalloid to those atoms.", "Electrons between the atoms, as in an electride, count as an atom's unless the density has a maximum there."], "values": {"mean_charges_e": {"Y": 1.79, "Ru": -0.64, "Rh": -0.78, "Ge": -0.19}, "mean_basin_volumes_Å3": {"Y": 15.5, "Ru": 19.1, "Rh": 19.0, "Ge": 16.9}}, "structure": {"cell": {"a": 4.175, "c": 10.04}, "sites": [["Y", "2a", 0, 0, 0], ["Ru", "2c", 0, 0.5, 0.25], ["Rh", "2d", 0, 0.5, 0.75], ["Ge", "4e", 0, 0, 0.3734]], "relaxed_in": "r²SCAN", "starting_structure": "a calculated one from the Open Quantum Materials Database"}, "ground_state": {"method": "r²SCAN", "program": "our DFT code", "energy_above_hull_meV_per_atom": 0, "magnetic_order": "none"}, "run_times": {"this_property": ["Our DFT code, r²SCAN single point with Bader charges (5 atoms, 972 k-points): 18 s on 4 vCPUs (AMD EPYC)."]}}